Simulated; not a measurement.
{"fragment": "BOC(CH3)(CHC(CH3)(O))", "formula": "BC5H7O2", "face": "Pt(111)", "about": "Part of a network of reactions for the thermal atomic layer deposition of Pt on itself. The slab was cut from the crystal at rev-vdW-DF2's lattice (a = 3.954 Å), and is 6.8 Å thick, with its lowest 50% of atoms held. In rev-vdW-DF2's tests of this slab with Cl, CO and an adatom, a finer k-mesh than the energies' moved an energy of adsorption by up to 0.02 eV (1.5%), a wider cell (where the site was the same) by 0.03 eV (1.7%), and more held layers by 0.04 eV (2.7%), where the percentages are of those energies' mean size.", "method": "Plane-wave PAW DFT. rev-vdW-DF2 made the structures and vibrations, from starts that learned potentials proposed, and r²SCAN+rVV10, optB88-vdW and RPBE are single points on those structures. optB88-vdW is close kin to rev-vdW-DF2, so their agreement shows little, and RPBE has no dispersion, so it binds large fragments too weakly. A star marks what is adsorbed. Each fragment is alone in its cell on a clean face, where a film that grows is crowded and rough. Energies are electronic, with no zero-point energy unless they say so. The slab is Pt76, with its lowest 38 atoms held, in a cell of 1.29 nm² by 25 Å, with a dipole correction. Its k-mesh is 2×2 shifted for structures and 3×3 shifted for energies, which are extrapolated from a Gaussian smearing of 0.2 eV. Each energy had a search for lower electronic states. rev-vdW-DF2's also tested for a magnet, and the other methods have spin only where it found one. Free molecules and solids were relaxed in rev-vdW-DF2 too, in cells and meshes of their own, and each method has one cutoff for them and the slab. Atoms count as bonded within 1.22 times the sum of their covalent radii plus 0.1 Å, and hollows of different stacking aren't told apart. Wavenumbers are with the slab held still, so by the reduced mass the stretch of a bond to one of its atoms is too low, by up to about half where that atom is much the lighter.", "search": "The learned potential PET-MAD relaxed 112 starts, which were made by docking it at random sites. It then tried 96 changes to the lowest. Another learned potential relaxed 144 more starts. DFT relaxed 4 of the proposed structures.", "known_errors": ["Against 9 binding energies of H, O and small molecules on Ru, Rh and Ir, derived from measurements, the mean absolute error was 0.33 eV (29% of the mean size) in rev-vdW-DF2, 0.49 (43%) in r²SCAN+rVV10, 0.33 (29%) in optB88-vdW and 0.29 (25%) in RPBE. In rev-vdW-DF2, all of them were too strong. RPBE's error is mostly that of NH₃ and two alkanes, which it binds too weakly or not at all. In rev-vdW-DF2, 7 differences between them of over 0.2 eV (0.61 on average) were 25% off, and 100% had the right sign. So rev-vdW-DF2 missed our pass mark (0.2 eV and 25%, with differences under 50% off and 85% right in sign). Trends between faces are barely tested. No measured case had a halogen, a precursor or a large ligand, or was on Mo or a compound.", "A random 75 early fragments were searched again, about three times as hard and from another seed. In rev-vdW-DF2 that found a state over 0.1 eV lower (3% of a mean formation energy) in 6 of them, by at most 0.8 eV. The larger ones among them had had about 50 to 65 starts on PET-MAD, where later ones have 112."], "first_starts_that_became_something_else_on_PET-MAD": {"cyclo[BOC(CH3)CHC(CH3)O]*": 3}, "formation_energy_eV": {"reaction": "BH3(g) + 2 H2O(g) + 5 CH4(g) → BOC(CH3)(CHC(CH3)(O))* + 10 H2(g)", "rev-vdW-DF2": 1.82, "r²SCAN+rVV10": 2.01, "optB88-vdW": 1.85, "RPBE": 4.55, "range": "2.73 eV, 107% of their mean size (0.19 eV without RPBE)", "signs": "agree"}, "in_rev-vdW-DF2": {"bonded": "B to 3 Pt; C to 1 Pt (×2); O to 1 Pt", "bonds_to_the_slab_Å": {"B1–Pt(s)": [2.03, 2.07, 2.24], "C3–Pt(s)": [2.12], "C8–Pt(s)": [2.15], "O15–Pt(s)": [2.21]}, "own_bonds_Å": {"B1–O2": 1.36, "O2–C3": 1.46, "C3–C4": 1.51, "C3–C8": 1.52, "C8–C10": 1.47, "C10–C11": 1.5, "C10–O15": 1.26}, "bader_charge_e": 0.43, "bader_charges_e": {"B1": 1.26, "O2": -1.26, "C3": 0.36, "C4": 0.04, "C8": -0.06, "C10": 0.83, "C11": 0.01, "O15": -1.05}, "work_function_eV": {"clean": 5.95, "with_it": 5.03}, "d_band_centre_of_the_bonded_atoms_when_clean_eV": -2.18, "largest_move_of_a_slab_atom_Å": 0.19, "wavenumbers_cm-1": "62 92 119 129 143 197 218 232 259 295 306 376 391 430 468 492 522 598 613 759 849 913 939 969 986 1010 1060 1141 1168 1260 1315 1338 1350 1393 1414 1416 1422 1481 2916 2936 3000 3005 3013 3056 3062", "poses_and_their_eV_above_it_on_the_structures_mesh": [["B to 3 Pt; C to 1 Pt (×2); O to 1 Pt", 0.0], ["B to 3 Pt; C to 1 Pt (×2)", 0.27], ["B to 3 Pt; O to 1 Pt", 0.34]], "structure_Å": "B1 0.00 0.00 1.35; O2 0.09 -0.52 2.60; C3 0.67 -1.81 2.22; C4 1.89 -2.03 3.09; H5 2.56 -1.17 2.99; H6 1.56 -2.09 4.15; H7 2.43 -2.94 2.83; C8 -0.44 -2.85 2.20; H9 -1.33 -2.49 2.73; C10 -0.05 -4.22 2.57; C11 -0.92 -4.99 3.52; H12 -1.98 -4.83 3.28; H13 -0.75 -4.61 4.54; H14 -0.67 -6.05 3.49; O15 1.02 -4.74 2.17; Pt(s) -1.55 -0.33 0.02; Pt(s) 1.14 -1.53 0.17; Pt(s) 0.80 1.37 0.09; Pt(s) -1.12 -3.16 0.18; Pt(s) 1.49 -4.33 0.05"}, "run_times": ["a search for a fragment's poses with the learned potential PET-MAD (91 atoms): 871 s on 16 vCPUs (AMD EPYC).", "relaxations with a learned potential, and not DFT (91 atoms): 45 s on one shared H100.", "rev-vdW-DF2 relaxation of a slab, 5 runs (76 to 91 atoms): 85 to 591 s each on 16 vCPUs (AMD EPYC, Intel Xeon).", "rev-vdW-DF2 single point on a slab, with a search for lower electronic states, 3 runs (76 to 91 atoms): 26 to 504 s each on 16 vCPUs (AMD EPYC).", "r²SCAN+rVV10 single point on a slab, with a search for lower electronic states, 2 runs (76 to 91 atoms): 201 to 283 s each on 16 vCPUs (AMD EPYC).", "optB88-vdW single point on a slab, with a search for lower electronic states, 2 runs (76 to 91 atoms): 106 to 205 s each on 16 vCPUs (AMD EPYC, Intel Xeon).", "RPBE single point on a slab, with a search for lower electronic states, 2 runs (76 to 91 atoms): 88 to 94 s each on 16 vCPUs (AMD EPYC, Intel Xeon).", "rev-vdW-DF2 force constants of an adsorbate by finite differences in the DFT code, 3 runs (91 atoms): 631 to 1,968 s each on 16 vCPUs (AMD EPYC, Intel Xeon)."]}